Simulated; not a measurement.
{"formula": "ZrTi4Ir5", "space_group": "P4/mmm", "property": "relaxed structure and formation energy", "method": {"name": "r²SCAN", "program": "dft", "known_error": "On alloys and other crystals with few anions or none in our tests, it missed measured formation enthalpies by 0.05 eV per atom and volumes by 1.5% on average. Its competing phases and elements may have used any of our builds. Put on one zero, their energies agreed within 0.13 meV per atom in nine of ten, but about one magnetic run in fifty ended in another state."}, "notes": ["A learned potential took the relaxation's first steps, and DFT finished it. No distortion of lower symmetry was looked for, except any that an order of spins or orbitals brings, so the crystal may be unstable against one.", "The values with spin–orbit coupling rest on a further run, with no atom moved. All the others leave it out.", "The hull is built from a list of measured and predicted phases of these elements, in the same method. Most of those were relaxed by a learned potential and then loosely by DFT, which in a few left the potential's cell as it was.", "In our tests the cohesive energies of 22 transition metals missed by 0.4 eV per atom on average, and a compound carries its elements' errors in proportion.", "The states at the Fermi level are averaged over about 0.1 eV.", "A label such as Ti1 counts that element's sites, in the structure's order.", "The formation energy is relative to ω-Zr (lower in r²SCAN than its usual form), ω-Ti (lower in r²SCAN than its usual form) and fcc Ir.", "Our list of phases has no other structure of this formula, so none was compared."], "values": {"formation_energy_eV_per_atom": -0.935, "energy_above_hull_meV_per_atom": 38, "cohesive_energy_eV_per_atom": 6.94, "band_gap_eV": 0.0, "states_at_fermi_level_per_eV_per_atom": 0.72, "unenhanced_sommerfeld_coefficient_mJ_per_K2_per_mol_of_atoms": 1.7, "density_g_per_cm3": 13.42, "volume_Å3_per_atom": 15.39, "magnetic_order": "none", "formation_energy_with_spin_orbit_eV_per_atom": -0.927, "band_gap_with_spin_orbit_eV": 0.0, "states_at_fermi_level_with_spin_orbit_per_eV_per_atom": 0.72, "dimensions_of_bonding": 3, "is_polar": false, "nearest_neighbours_Å": {"Ti–Ir": 2.61, "Zr–Ir": 2.94}, "neighbours": {"Zr": "8 Ir at 2.94 Å and 4 Zr at 2.96 Å [cuboctahedron]", "Ti1": "8 Ir (4 at 2.61 and 4 at 2.67 Å) and 5 Ti (4 at 2.96 and 1 at 3.42 Å)", "Ti2": "8 Ir (4 at 2.71 and 4 at 2.74 Å) and 6 Ti (4 at 2.96, 1 at 3.42 and 1 at 3.45 Å)", "Ir1": "8 Ti at 2.71 Å and 4 Ir at 2.96 Å [cuboctahedron]", "Ir2": "4 Ti at 2.61 Å, 4 Zr at 2.94 Å and 4 Ir at 2.96 Å", "Ir3": "8 Ti (4 at 2.67 and 4 at 2.74 Å) and 4 Ir at 2.96 Å"}, "shortest_distances_of_other_pairs_Å": {"Zr–Ti": 3.62}, "lowest_mixture_of_other_formulas": [{"formula": "TiIr", "space_group": "Cmmm", "share_of_atoms": 0.6, "formation_energy_eV_per_atom": -0.957, "structure_is_from": "OQMD"}, {"formula": "ZrTiIr2", "space_group": "Cmcm", "share_of_atoms": 0.4, "formation_energy_eV_per_atom": -0.999, "structure_is_by_analogy": true}], "energy_above_that_mixture_meV_per_atom": 38}, "structure": {"cell": {"a": 2.964, "c": 17.523}, "sites": [["Zr", "1a", 0, 0, 0], ["Ti", "2g", 0, 0, 0.2064], ["Ti", "2g", 0, 0, 0.4017], ["Ir", "1d", 0.5, 0.5, 0.5], ["Ir", "2h", 0.5, 0.5, 0.1175], ["Ir", "2h", 0.5, 0.5, 0.3012]], "relaxed_in": "r²SCAN", "before_relaxation": {"source": "a calculated one from the Alexandria database", "space_group": "P4/mmm", "cell": {"a": 2.962, "c": 17.811}, "sites": [["Zr", "1a", 0, 0, 0], ["Ti", "2g", 0, 0, 0.2068], ["Ti", "2g", 0, 0, 0.4018], ["Ir", "1d", 0.5, 0.5, 0.5], ["Ir", "2h", 0.5, 0.5, 0.1172], ["Ir", "2h", 0.5, 0.5, 0.3029]]}}, "notes_on_the_results": {"notes": ["No lower state came from starting with parallel or opposed spins."]}, "run_times": {"relaxation_and_ground_state": ["The learned potential PET-MAD, first guess at the structure, which DFT may not use (10 atoms): 16 s on 4 vCPUs (AMD EPYC).", "r²SCAN single point, 10 runs: from 10 s (10 atoms, 288 k-points, light settings) to 1.8 min (20 atoms, 98 k-points, spin-polarised, light settings) on 4 vCPUs (AMD EPYC), summing to 5.7 min.", "r²SCAN single point, 2 runs (20 atoms, spin-polarised, light settings): 13 s (98 k-points) and 22 s (144 k-points) on 16 vCPUs (AMD EPYC).", "r²SCAN relaxation, 2 runs (10 atoms): 8 s (324 k-points, 5 steps) and 11 s (576 k-points, 4 steps) on 16 vCPUs (AMD EPYC).", "r²SCAN single point with band energies (10 atoms, 507 k-points, bands at 169 k-points): 12 s on 16 vCPUs (AMD EPYC).", "r²SCAN single point with density of states (10 atoms, 162 k-points, 1,296-point k-mesh for the density of states): 21 s on 4 vCPUs (AMD EPYC).", "r²SCAN+SOC single point with density of states (10 atoms, 162 k-points, 1,296-point k-mesh for the density of states): 25 s on 16 vCPUs (AMD EPYC).", "Together these used 49 vCPU-minutes."]}}